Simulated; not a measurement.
{"material": "amorphous Mo₅₀Si₅₀", "nominal_atomic_percent": {"Mo": 50.0, "Si": 50.0}, "how_its_cells_were_made": "The learned potential PET-MAD-S 1.6 cooled 6 melts of about 100 atoms (starting temperature 2000 to 2300 K) at 22 to 25 K/ps, with its pressure corrected to DFT's, to 45% of their starting temperature, and then to 300 K in a few ps. VASP, in r²SCAN at one k-point, without spin, then relaxed each glass's atoms and volume at 0 K. So fast a quench leaves more disorder than a real glass has, and the composition may really crystallise or unmix.", "cell": "Number 6 of 6. One cell's values scatter about the glass's.", "atoms_in_the_cell": {"Mo": 50, "Si": 50}, "structure": {"method": "A learned potential's quench, relaxed in r²SCAN by VASP.", "cubic_cell_side_angstrom": 11.311, "positions_angstrom": {"Mo": [[1.28, 6.35, 4.15], [5.22, 8.3, 4.06], [0.53, 8.96, 7.02], [10.34, 0.06, 5.15], [10.89, 3.44, 0.27], [3.14, 0.64, 0.25], [1.59, 11.08, 4.55], [3.49, 4.8, 2.9], [0.78, 8.38, 10.36], [2.78, 6.43, 7.07], [6.0, 11.25, 3.87], [9.08, 5.58, 0.96], [1.73, 10.87, 9.57], [10.54, 5.85, 10.22], [1.19, 8.8, 2.26], [0.92, 2.21, 5.94], [5.91, 1.44, 10.69], [7.67, 11.23, 1.47], [0.94, 3.99, 8.64], [5.16, 6.2, 9.31], [3.65, 1.71, 3.17], [10.45, 10.57, 2.37], [7.55, 9.81, 8.28], [6.13, 5.21, 4.49], [7.45, 1.18, 5.63], [2.9, 11.05, 7.19], [6.73, 2.41, 2.69], [4.85, 8.57, 7.13], [3.49, 3.95, 5.51], [2.52, 8.51, 5.07], [4.09, 5.5, 0.47], [10.36, 4.56, 4.95], [3.73, 3.26, 10.06], [9.08, 8.89, 5.86], [7.89, 7.44, 10.53], [5.04, 2.16, 7.45], [10.55, 1.11, 9.63], [9.29, 9.65, 10.86], [11.19, 2.09, 3.13], [8.18, 2.93, 11.1], [9.68, 7.64, 8.29], [6.79, 6.99, 2.01], [2.07, 3.16, 1.37], [7.91, 2.01, 8.31], [8.03, 5.13, 8.84], [3.5, 10.06, 2.59], [8.33, 5.88, 6.12], [1.25, 6.19, 1.32], [9.93, 7.28, 3.2], [4.58, 9.56, 9.67]], "Si": [[2.5, 2.19, 7.89], [8.47, 8.8, 1.68], [5.41, 6.17, 6.71], [3.26, 7.38, 2.57], [2.64, 8.65, 8.23], [5.92, 4.66, 2.05], [4.6, 2.88, 1.09], [8.34, 10.3, 3.96], [0.86, 6.68, 8.52], [1.42, 2.07, 10.39], [6.83, 3.82, 6.87], [6.75, 5.25, 11.16], [10.68, 7.0, 5.82], [5.2, 0.46, 1.57], [3.1, 7.31, 10.29], [10.25, 5.2, 7.6], [0.39, 0.25, 7.38], [1.51, 0.45, 2.12], [1.54, 3.66, 3.97], [7.52, 7.54, 4.41], [3.34, 1.48, 5.56], [10.44, 7.71, 0.75], [2.78, 9.45, 0.23], [9.92, 1.11, 0.77], [5.56, 11.06, 7.49], [0.26, 10.63, 0.17], [11.31, 9.03, 4.47], [11.1, 4.72, 2.56], [9.18, 0.09, 7.36], [9.83, 3.43, 9.11], [6.75, 9.9, 10.77], [8.38, 5.37, 3.37], [4.01, 0.73, 9.23], [9.07, 3.3, 2.15], [6.11, 3.58, 9.35], [3.94, 4.42, 7.94], [8.19, 0.46, 10.2], [1.79, 4.8, 10.73], [4.17, 10.34, 5.16], [10.55, 9.96, 8.86], [1.15, 4.7, 6.26], [8.86, 1.24, 3.42], [5.45, 2.58, 4.84], [7.06, 7.41, 8.02], [6.67, 9.61, 5.7], [5.93, 9.39, 1.99], [8.04, 3.44, 4.76], [9.71, 2.37, 6.27], [5.44, 7.76, 0.01], [3.84, 6.39, 4.8]]}}, "density": {"method": "The volume that VASP's r²SCAN gave after the learned potential's quench.", "known_error": "Against 31 measured amorphous metals it was 3% high on average, and its root-mean-square error in a change was 9%.", "g_per_cm3": 7.12}, "resistivity": {"method": "Calculated by the Kubo–Greenwood formula, in r²SCAN without spin, by our plane-wave PAW DFT code, at 500 eV on a shifted 3×3×3 mesh. The formula's delta function is broadened to a half-width of 0.1 eV at 1/e of its height. The conductivity is averaged over the axes. The structure is VASP's relaxed one, with no thermal motion, so the temperature enters only by the Fermi function. Spin–orbit coupling, localisation beyond the cell, and a real sample's impurities, voids and surfaces are left out.", "known_error": "It narrowly missed our bar on 93 measured amorphous metals with under 40% of Mn, Fe and Co. It was about 10% low on average, and the root-mean-square error of the logarithm was 26% (32% among films), against 53% for one constant. By a split made afterwards, the 71 that are based on transition metals give 21% against 28%, with 83% of clearly different pairs in the right order, where our bar is 85%. All ten that measure over 300 µΩ cm came out at 0.4 to 0.7 of that. Only one of the 93 held nitrogen, and none was a boride or phosphide of an early transition metal.", "cautions": ["Some of these results are doubtful; see the notes after them."], "at_300_k_microohm_cm": 242.0, "at_other_broadenings_microohm_cm": {"0.05 eV": 251.0, "0.2 eV": 217.0, "0.4 eV": 199.0}, "notes_on_the_results": {"cautions": ["In this cell, the program found no broadening at which the conductivity is level at 300 K.", "The ten checked alloys that were calculated at over 200 µΩ cm came out at 0.5 to 1.4 of their measured values, and mostly too low."]}}, "density_of_states": {"method": "Our sums over the same levels, in r²SCAN without spin, by our plane-wave PAW DFT code, each broadened by exp(−x²/s²) with s = 0.15 eV, and counting both spins.", "known_error": "It wasn't checked against measurements. A measured Sommerfeld coefficient is larger than the bare one, by the electrons' coupling to vibrations and spins.", "at_the_fermi_level_per_ev_and_atom": 0.49}, "run_times": ["r²SCAN ground state and Kubo–Greenwood sums in our DFT code (100 atoms): 86 s on 16 vCPUs (AMD EPYC)."]}